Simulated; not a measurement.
{"material": "amorphous B₆₁H₂₃N₁₆ at 2.078 g/cm³", "nominal_atomic_percent": {"B": 61.0, "H": 23.0, "N": 16.0}, "how_its_cells_were_made": "Learned potentials (NEPs) cooled 6 melts of about 119 atoms (starting temperature 3000 to 3200 K) at 6.5 to 7.1 K/ps, at the stated density. Of several coolings of each, the amorphous one of lowest energy was annealed by the learned potential PET-MAD. The amorphous ones were 4 from NEP89. VASP, in r²SCAN+rVV10 without spin, then relaxed each glass's atoms at 0 K. Springs hindered gas molecules from forming while it was hot. The density is an input. So fast a quench leaves far more dangling bonds than a real film has, and the composition may really crystallise or unmix.", "cells": 3, "density": {"method": "It's an input.", "g_per_cm3": 2.08}, "pressure": {"method": "The static pressure at that density, in r²SCAN+rVV10 by our DFT code.", "known_error": "It was within 1.5 GPa of VASP's in 19 films. It depends on the quench, and isn't a prediction of a deposited film's stress.", "gpa": 4.2}, "thermal_conductivity": {"method": "Calculated by the harmonic theory of Allen and Feldman, in r²SCAN+rVV10 without spin, by our plane-wave PAW DFT code. That relaxed each cell's atoms again at its volume, to 0.003 eV/Å, and found its force constants by perturbation theory, at 500 eV and the k-point (¼, ¼, ¼). They were interpolated to 4×4×4 wavevectors, with the long-ranged forces of the Born charges. Those forces are left out in cells 2 and 3, and the levels there are smeared by 0.05 eV. A mode's diffusivity sums its couplings to the others by the heat flux, and we gave that sum's delta function a Gaussian's standard deviation of 2.1 to 2.2 meV, which is four spacings of the lower half of the modes. The modes have Bose–Einstein statistics, and the structure is frozen at every temperature. Anharmonicity, the long free paths of sound waves, any electrons' heat and a film's interfaces are left out.", "known_error": "It failed its check, and can read far too low. For 17 films of silicon nitride, silicon and carbon at room temperature, it gave a median 0.7 of the measured value, and 0.4 to 1.0 for eight in ten. It told them apart no better than one constant does. Hydrogenated silicon came out at a third of the measured value, and a bulk diamond-like carbon at under a tenth. Three carbon films read 0.8 to 1.5 at room temperature, and 0.4 to 0.9 at 100 K.", "numerical_tests": "In tests on ten networks' cells, more k-points moved the value at 300 K by 1% or less, and the Born charges' forces by up to 3%. Twice the atoms raised silicon's by 11%. VASP's force constants, with our own sum, agreed within about 1% in one cell.", "cautions": ["Some of these results are doubtful; see the notes after them."], "at_300_k_w_per_m_k": 1.2, "its_standard_error_over_the_cells": 0.06, "by_cell_at_300_k_w_per_m_k": {"1": 1.19, "2": 1.1, "3": 1.3}, "thermal_diffusivity_at_300_k_mm2_per_s": 0.532, "by_temperature_w_per_m_k": {"100 K": 0.381, "150 K": 0.629, "200 K": 0.854, "250 K": 1.04, "300 K": 1.2, "400 K": 1.42, "500 K": 1.56, "600 K": 1.65}, "notes_on_the_results": {"cautions": ["In every cell, halving or doubling the Gaussian changes the value at 100 K by 24 to 28%.", "Cell 2: Its response to a field was very uneven, or off by over 10% by the program's estimate, so it was run again without the field."]}}, "minimum_thermal_conductivity": {"method": "Cahill and Pohl's formula, for comparison, with the speeds of sound from Voigt's averages of VASP's r²SCAN+rVV10 elastic constants. For those a learned potential proposed how the ions follow a strain.", "known_error": "For 17 films, the value at 300 K was a median 0.75 of the measured one, and 0.55 to 1.5 for eight in ten. It told them apart no better than one constant does.", "longitudinal_and_transverse_speeds_km_per_s": [11.0, 6.49], "at_300_k_w_per_m_k": 1.9, "at_high_temperature_w_per_m_k": 3.6}, "thermodynamics": {"method": "Our harmonic sums over the same r²SCAN+rVV10 modes of our DFT code, at constant volume.", "known_error": "They weren't checked against measurements. They leave out anharmonicity, expansion, the glass transition and the configurational entropy.", "heat_capacity_j_per_g_k": {"100 K": 0.17, "150 K": 0.372, "200 K": 0.61, "250 K": 0.855, "300 K": 1.08, "400 K": 1.46, "500 K": 1.74, "600 K": 1.93}, "vibrational_entropy_at_300_k_j_per_k_and_mole_of_atoms": 5.94, "zero_point_energy_mev_per_atom": 169.0}, "vibrations": {"method": "Our sums over the same harmonic r²SCAN+rVV10 modes and Allen–Feldman diffusivities of our DFT code, with the cells pooled. A participation ratio is 1 where all atoms share a mode's energy equally.", "known_error": "They weren't checked against measurements. In four cells of various glasses, VASP's wavenumbers agreed within about 5 cm⁻¹ (root mean square). So small a cell describes the lowest band poorly, and overstates a localised mode's participation ratio.", "columns": ["per cent of the modes", "their mean diffusivity in mm²/s", "per cent of the conductivity at 300 K", "their mean participation ratio at Γ", "per cent of the infrared intensity at Γ, by the Born charges of cell 1"], "by_wavenumber_per_cm": {"0 to 200": [3.5, 1.579, 25.3, 0.29, 0.5], "200 to 400": [11.7, 0.688, 32.2, 0.39, 1.9], "400 to 600": [16.3, 0.464, 22.8, 0.4, 2.6], "600 to 800": [20.0, 0.332, 13.7, 0.41, 6.0], "800 to 1000": [19.9, 0.195, 4.9, 0.3, 10.4], "1000 to 1200": [13.2, 0.105, 1.0, 0.17, 21.8], "1200 to 1400": [5.8, 0.082, 0.2, 0.09, 29.2], "1400 to 1600": [1.8, 0.034, 0.0, 0.05, 12.8], "1600 to 1800": [0.2, 0.002, 0.0, 0.02, 0.2], "2000 to 2200": [0.3, 0.001, 0.0, 0.01, 2.2], "2400 to 2600": [1.4, 0.001, 0.0, 0.01, 4.6], "2600 to 2800": [3.4, 0.002, 0.0, 0.01, 3.4], "2800 to 3000": [0.4, 0.003, 0.0, 0.01, 0.3], "3000 to 3200": [0.3, 0.001, 0.0, 0.01, 1.7], "3200 to 3400": [1.2, 0.001, 0.0, 0.01, 1.3], "3400 to 3600": [0.7, 0.001, 0.0, 0.01, 1.0], "3600 to 3800": [0.1, 0.0, 0.0, 0.02, 0.0]}}, "notes_on_the_results": {"remarks": ["2 of the 6 melts ended with crystallites or stacked layers, and are left out.", "One melt gave no relaxation. The relaxation stalled."]}, "run_times": ["r²SCAN+rVV10 relaxation, perturbation theory with a field and Allen–Feldman sums in our DFT code, 2 runs (118 atoms): 480 to 558 s each on 16 vCPUs (AMD EPYC).", "r²SCAN+rVV10 relaxation, perturbation theory and Allen–Feldman sums in our DFT code, 2 runs (118 to 120 atoms): 347 to 365 s each on 16 vCPUs (AMD EPYC)."]}